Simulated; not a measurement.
{"formula": "LaW9O28", "space_group": "P6mm", "property": "magnetic ground state among collinear orders", "method": {"name": "r²SCAN+U (U = 3 eV on W)", "program": "dft", "known_error": "On oxides and halides with a U in our tests, it told rightly whether a magnet has a net moment or is an antiferromagnet in 158 of 184, missed measured ordered moments by 0.3 μB on average, and gave an order to 10 of 11 that really have none. Its competing phases and elements may have used any of our builds. Put on one zero, their energies agreed within 0.13 meV per atom in nine of ten, but about one magnetic run in fifty ended in another state."}, "notes": ["The moments are spins alone, and a site's is that within a sphere whose radius is about 0.4 of its atom's shortest bond.", "A label such as W1 counts that element's sites, in the structure's order.", "The values with spin–orbit coupling rest on a further run, with no atom moved and the spins started along c. All the others leave it out.", "The polarisation is averaged over about 0.1 eV."], "caution": "Some of these results are doubtful; see the notes after them.", "structure": {"cell": {"a": 12.62, "c": 4.088}, "sites": [["La", "1a", 0, 0, 0.0853], ["W", "3c", 0.5, 0, 0.1058], ["W", "6e", 0.1688, 0.8312, -0.0598], ["O", "1a", 0, 0, 0.5837], ["O", "3c", 0.5, 0, 0.5288], ["O", "6d", 0.2078, 0, 0.0155], ["O", "6e", 0.1678, 0.8322, 0.5161], ["O", "12f", 0.1187, 0.4515, 0.0208]], "relaxed_in": "r²SCAN+U (U = 3 eV on W)", "starting_structure": "a calculated one from the Materials Project"}, "values": {"magnetic_order": "ferromagnetic", "kind_of_order_is_decided_in_this_method": false, "net_moment_μB_per_formula_unit": 1.08, "magnetisation_T": 0.022, "site_moments_μB": {"La": -0.05, "W1": 0.12, "W2": 0.04, "O1": -0.15}, "spin_polarisation_at_fermi_level_percent": 78, "with_spin_orbit": {"net_spin_moment_μB_per_formula_unit": 1.17}, "without_it_on_the_same_k_points": {"net_spin_moment_μB_per_formula_unit": 1.29}, "list_of_orders": [{"order": "parallel spins on O1 with W1 opposed", "energy_meV_per_magnetic_atom": 0}, {"order": "no moments", "energy_meV_per_magnetic_atom": 58}]}, "ground_state": {"method": "r²SCAN+U", "program": "dft", "energy_above_hull_meV_per_atom": 62}, "notes_on_the_results": {"notes": ["By their coarse meshes of k-points, the list's energies can be several meV off.", "The magnetic order is undecided, since a rougher run with opposed spins, which are slight within the atomic spheres, ended near or below parallel spins and wasn't followed up. The values are for the lowest of the other states.", "No state is clearly lower than this one, of those found from nine collinear starts. The list's distances and energies, per magnetic atom, are from rougher runs with fewer k-points, on the structure relaxed from parallel spins. With the two compared states relaxed and with the full k-points, the best other state lies 60 meV per magnetic atom higher. One rougher run, whose opposed spins are slight within the atomic spheres, ended 0.1 meV per magnetic atom above parallel spins, and isn't counted among the other states. So parallel spins may lead by less or not at all. The atoms that count as magnetic here are 1/3 of the W.", "The electrons with a U may settle in several states, and this is the lowest that a search found in this cell.", "The minority spin has a gap of 0.43 eV, with the Fermi level within 0.05 eV of its lower edge.", "The crystal comes out as a metal with its U, which suits insulators: a U favours moments, and an order of charges or orbitals that would open a gap can be missed."]}}